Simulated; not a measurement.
{"material": "amorphous GaYO₃ on Si", "family": "amorphous insulators on silicon, germanium and other cubic channels", "design": {"channel": "Si", "host": "Ga", "guest": "Y", "share": 0.5, "nitrogen": 0}, "what": "one periodic stack of amorphous GaYO₃ and Si(001), with two interfaces", "formula": "Ga24Y24O88Si88", "method": "A stack is periodic, with two abrupt interfaces on Si(001), and has no native oxide, interlayer, hydrogen or fixed charge. The insulator has just enough extra anions to take the electrons of the faces' cut bonds. The insulator was melted and quenched between the faces by the learned potential PET-MAD, with every mass set to 25 u, under restraints that keep the channel whole, its back bonds free of anions, the anions apart and the film unpolarised. Then r²SCAN relaxed it for up to about eight steps at one k-point, with the channel's inner planes held, and lined up the two sides by the potentials at their atoms. The insulator's edges are medians over 6 cells of the glass alone, which PET-MAD quenched and r²SCAN relaxed. They are from PBE0 with 1/ε∞ of exact exchange, in one snapshot of PET-MAD's zero-point and 300 K vibrations. The channel's edges are HSE06's at r²SCAN's lattice, with the valence edge raised as spin–orbit coupling raises r²SCAN's. The code is our DFT code, but for the channel's lattice and spin–orbit shift and the glass's ε∞, which are VASP's.", "check_against_measurements": {"summary": "This method failed its check, against internal photoemission from one group on 12 channels and photoemission from seven groups on silicon. Between channels, a change in the insulator's conduction edge over the channel's valence edge was 0.68 eV off (root mean square), where 0.5 was allowed and predicting no change gives 0.70. A change of insulator was 0.69 eV off for electrons, against 0.64, and 0.87 for holes, against 0.92. Without silica, both were about twice as far off as predicting no change. Against internal photoemission, the conduction edges of insulators other than silica lay 0.5 eV too low on silicon, on average, and 0.5 eV too high on germanium. Barriers for holes were 0.7 eV too high on average, and Al₂O₃'s and HfO₂'s on silicon 0.9 to 2.3 eV too high. Nine of the alloy channels weren't compared, SiGe among them. The channel's gap, which the barrier for electrons subtracts, is unchecked, as are the density, the permittivity and the bonds.", "properties": {}}, "caveats": ["The potential feels no long-range field, and it sets where the ions near the interface end up, and so the interface's dipole. Melting eight pairs again in r²SCAN moved their mean barriers by up to 0.7 eV, and the standard errors leave that out.", "A stack has a gap if r²SCAN gives it over 0.3 eV at its one k-point. The others are averaged in, and the mean is unsound if they are the majority.", "By our own rule, a cell is partly crystallised if its cations' strongest Bragg peak is over half a perfect crystal's. Glassy ones have 0.15 to 0.4 of it, and some lie between.", "The hybrid's gaps of these glasses can miss those of real films by about 2 eV either way. Silica's is 9.9 eV against a measured 8.9 (Afanas'ev and Stesmans, 2000)."], "against_photoemission": "This very pair wasn't compared. In the check's Y₂O₃ on Si, the insulator's conduction edge over the channel's valence edge is 0.13 eV below the median of 2 series of measurements (whose values span 0.4 eV), and the barrier for holes is 0.14 eV below the median of 2 series of measurements (whose values span 0.8 eV). This design may miss by another amount.", "this_stack": {"electron_barrier_ev": 1.534, "hole_barrier_ev": 2.771, "r2scan_gap_at_one_k_point_ev": 0.059}, "mean_of_all_stacks": {"electron_barrier_ev": 1.04, "hole_barrier_ev": 3.266, "percent_with_a_gap": 90.0}, "partly_crystallised": false, "strongest_bragg_peak_of_the_cations": 0.284, "mean_atom_of_the_channel_faces": {"bonds_to_insulator_anions": 2.0, "bonds_to_insulator_cations": 0.0, "bonds_along_the_face": 0.0, "share_with_under_four_bonds": 0.0}, "largest_force_left_ev_angstrom": 0.099, "quench_ps": 13.8, "structure_from_learned_potential": {"lattice_angstrom": [[10.88, 0.0, 0.0], [0.0, 10.88, 0.0], [0.0, 0.0, 31.846]], "sites_fractional": [["Si", 0.0094, 0.0225, 0.4202], ["Si", 0.2215, 0.2285, 0.4294], ["Si", 0.007, 0.5238, 0.4268], ["Si", 0.2285, 0.7198, 0.4311], ["Si", 0.5199, 0.0184, 0.4317], ["Si", 0.7364, 0.2203, 0.4306], ["Si", 0.5123, 0.5159, 0.4277], ["Si", 0.7156, 0.7327, 0.4278], ["Si", 0.1192, 0.3762, 0.386], ["Si", 0.3744, 0.1247, 0.3886], ["Si", 0.1277, 0.8707, 0.3868], ["Si", 0.3717, 0.6236, 0.3851], ["Si", 0.625, 0.3687, 0.3883], ["Si", 0.8686, 0.1284, 0.38], ["Si", 0.6177, 0.8787, 0.3851], ["Si", 0.8696, 0.6342, 0.3851], ["Si", 0.9989, 0.2536, 0.3408], ["Si", 0.2526, 0.998, 0.3436], ["Si", 0.0, 0.7524, 0.3422], ["Si", 0.2479, 0.498, 0.3425], ["Si", 0.4979, 0.2495, 0.3437], ["Si", 0.7465, 0.9961, 0.3409], ["Si", 0.496, 0.7502, 0.3422], ["Si", 0.749, 0.4971, 0.3437], ["Si", 0.125, 0.125, 0.2989], ["Si", 0.375, 0.375, 0.2989], ["Si", 0.125, 0.625, 0.2989], ["Si", 0.375, 0.875, 0.2989], ["Si", 0.625, 0.125, 0.2989], ["Si", 0.875, 0.375, 0.2989], ["Si", 0.625, 0.625, 0.2989], ["Si", 0.875, 0.875, 0.2989], ["Si", 0.0, 0.0, 0.2562], ["Si", 0.25, 0.25, 0.2562], ["Si", 0.0, 0.5, 0.2562], ["Si", 0.25, 0.75, 0.2562], ["Si", 0.5, 0.0, 0.2562], ["Si", 0.75, 0.25, 0.2562], ["Si", 0.5, 0.5, 0.2562], ["Si", 0.75, 0.75, 0.2562], ["Si", 0.125, 0.375, 0.2135], ["Si", 0.375, 0.125, 0.2135], ["Si", 0.125, 0.875, 0.2135], ["Si", 0.375, 0.625, 0.2135], ["Si", 0.625, 0.375, 0.2135], ["Si", 0.875, 0.125, 0.2135], ["Si", 0.625, 0.875, 0.2135], ["Si", 0.875, 0.625, 0.2135], ["Si", 0.0, 0.25, 0.1708], ["Si", 0.25, 0.0, 0.1708], ["Si", 0.0, 0.75, 0.1708], ["Si", 0.25, 0.5, 0.1708], ["Si", 0.5, 0.25, 0.1708], ["Si", 0.75, 0.0, 0.1708], ["Si", 0.5, 0.75, 0.1708], ["Si", 0.75, 0.5, 0.1708], ["Si", 0.125, 0.125, 0.1281], ["Si", 0.375, 0.375, 0.1281], ["Si", 0.125, 0.625, 0.1281], ["Si", 0.375, 0.875, 0.1281], ["Si", 0.625, 0.125, 0.1281], ["Si", 0.875, 0.375, 0.1281], ["Si", 0.625, 0.625, 0.1281], ["Si", 0.875, 0.875, 0.1281], ["Si", 0.0037, 0.9939, 0.0863], ["Si", 0.2572, 0.2491, 0.0857], ["Si", 0.0028, 0.4956, 0.0838], ["Si", 0.2588, 0.7462, 0.0858], ["Si", 0.5059, 0.9944, 0.0832], ["Si", 0.7524, 0.2519, 0.0849], ["Si", 0.5069, 0.4937, 0.0837], ["Si", 0.759, 0.7464, 0.0825], ["Si", 0.1352, 0.372, 0.0425], ["Si", 0.3856, 0.13, 0.042], ["Si", 0.1344, 0.8719, 0.0444], ["Si", 0.3899, 0.6279, 0.0422], ["Si", 0.6361, 0.3743, 0.0375], ["Si", 0.8867, 0.1279, 0.0459], ["Si", 0.641, 0.8762, 0.0384], ["Si", 0.8876, 0.6202, 0.0372], ["Si", 0.0331, 0.2215, 0.0009], ["Si", 0.2412, 0.018, 0.0038], ["Si", 0.0452, 0.7267, 0.9976], ["Si", 0.252, 0.5119, 0.0019], ["Si", 0.5356, 0.2214, 0.9954], ["Si", 0.7588, 0.0255, 0.9988], ["Si", 0.5404, 0.7247, 0.9965], ["Si", 0.7484, 0.5121, 0.9913], ["O", 0.7227, 0.2288, 0.8794], ["O", 0.325, 0.214, 0.6334], ["O", 0.803, 0.6202, 0.7983], ["O", 0.1106, 0.4282, 0.5374], ["Ga", 0.2178, 0.346, 0.6487], ["O", 0.2716, 0.7483, 0.4787], ["Y", 0.0092, 0.2934, 0.5017], ["O", 0.7952, 0.4651, 0.9467], ["O", 0.5956, 0.9937, 0.9032], ["O", 0.8753, 0.8689, 0.8813], ["Ga", 0.4528, 0.0974, 0.7261], ["O", 0.1988, 0.4945, 0.6245], ["O", 0.6559, 0.5025, 0.7237], ["O", 0.9246, 0.0348, 0.6521], ["Ga", 0.5855, 0.1632, 0.9038], ["Y", 0.4738, 0.4149, 0.7249], ["Y", 0.9951, 0.4332, 0.5993], ["O", 0.5157, 0.6388, 0.8007], ["Ga", 0.4938, 0.2585, 0.643], ["O", 0.6751, 0.4575, 0.5369], ["O", 0.8425, 0.9926, 0.9595], ["O", 0.6475, 0.1226, 0.9855], ["Ga", 0.1794, 0.242, 0.742], ["O", 0.6271, 0.6575, 0.6408], ["O", 0.2347, 0.1068, 0.8179], ["Ga", 0.1842, 0.9004, 0.5859], ["O", 0.4095, 0.7453, 0.6779], ["Ga", 0.5662, 0.8086, 0.6885], ["O", 0.1941, 0.4942, 0.8909], ["O", 0.2427, 0.2687, 0.4773], ["O", 0.496, 0.7855, 0.5773], ["O", 0.239, 0.7423, 0.5708], ["Ga", 0.9094, 0.4981, 0.7797], ["O", 0.62, 0.2626, 0.6057], ["O", 0.9395, 0.4794, 0.8615], ["O", 0.0472, 0.2325, 0.7781], ["O", 0.7998, 0.2584, 0.4743], ["Y", 0.7978, 0.6054, 0.6847], ["O", 0.5621, 0.9589, 0.723], ["O", 0.66, 0.7448, 0.732], ["O", 0.1274, 0.608, 0.4417], ["Ga", 0.4603, 0.49, 0.8243], ["Y", 0.5229, 0.8757, 0.7888], ["O", 0.0124, 0.8963, 0.5743], ["O", 0.1537, 0.6206, 0.9834], ["Y", 0.3648, 0.6284, 0.6164], ["O", 0.7935, 0.0577, 0.5485], ["O", 0.8213, 0.4813, 0.6328], ["O", 0.7161, 0.9102, 0.817], ["O", 0.3636, 0.7191, 0.8867], ["Ga", 0.6418, 0.7927, 0.6041], ["O", 0.4962, 0.7616, 0.9496], ["Ga", 0.2889, 0.0539, 0.6731], ["O", 0.025, 0.7848, 0.9513], ["O", 0.0735, 0.6913, 0.8512], ["O", 0.4655, 0.4271, 0.6543], ["O", 0.9758, 0.2732, 0.9591], ["Y", 0.8196, 0.6028, 0.5146], ["Y", 0.18, 0.6944, 0.9105], ["O", 0.9718, 0.7291, 0.5019], ["O", 0.1043, 0.1324, 0.4351], ["O", 0.3296, 0.8323, 0.7651], ["O", 0.7823, 0.1136, 0.7724], ["Y", 0.6543, 0.2325, 0.8128], ["Y", 0.8621, 0.6699, 0.8628], ["Ga", 0.3103, 0.7165, 0.7249], ["Ga", 0.8554, 0.9593, 0.7869], ["Ga", 0.006, 0.1702, 0.6745], ["O", 0.4502, 0.5194, 0.5698], ["O", 0.4713, 0.2143, 0.8632], ["O", 0.5524, 0.2096, 0.6956], ["Ga", 0.7104, 0.8968, 0.8768], ["O", 0.6241, 0.6146, 0.4351], ["O", 0.0826, 0.4968, 0.7877], ["O", 0.9508, 0.5315, 0.7237], ["O", 0.9334, 0.9818, 0.46], ["O", 0.4936, 0.2449, 0.9461], ["Ga", 0.5024, 0.4338, 0.5242], ["O", 0.3231, 0.4464, 0.9646], ["O", 0.967, 0.6104, 0.5697], ["O", 0.5023, 0.5003, 0.8823], ["O", 0.4825, 0.266, 0.5289], ["O", 0.7414, 0.7681, 0.4764], ["O", 0.8772, 0.9196, 0.7305], ["Ga", 0.373, 0.2099, 0.8122], ["Ga", 0.8879, 0.2401, 0.7574], ["Ga", 0.102, 0.5187, 0.8445], ["O", 0.3135, 0.9572, 0.9661], ["O", 0.8706, 0.2254, 0.7015], ["O", 0.3119, 0.5472, 0.7346], ["Y", 0.2179, 0.8921, 0.8215], ["O", 0.4715, 0.956, 0.4738], ["Y", 0.8636, 0.8968, 0.513], ["O", 0.6289, 0.1186, 0.443], ["O", 0.6407, 0.6168, 0.9854], ["O", 0.8888, 0.2961, 0.5597], ["O", 0.6585, 0.9022, 0.6488], ["Y", 0.2885, 0.1948, 0.5407], ["O", 0.1886, 0.9442, 0.6423], ["O", 0.1553, 0.3709, 0.7038], ["O", 0.1836, 0.9021, 0.8904], ["O", 0.4524, 0.4847, 0.4724], ["O", 0.9413, 0.4819, 0.4705], ["O", 0.8201, 0.3573, 0.7898], ["O", 0.3274, 0.3788, 0.8295], ["Y", 0.3938, 0.8461, 0.5243], ["Y", 0.9539, 0.108, 0.585], ["Y", 0.6958, 0.2316, 0.5396], ["O", 0.9232, 0.7484, 0.6519], ["Y", 0.128, 0.6267, 0.5222], ["O", 0.0936, 0.1511, 0.5401], ["Ga", 0.5186, 0.6617, 0.8994], ["O", 0.1401, 0.1104, 0.7045], ["O", 0.4073, 0.9239, 0.8395], ["O", 0.0044, 0.1608, 0.8771], ["Ga", 0.9266, 0.7558, 0.5954], ["Y", 0.3564, 0.3715, 0.9021], ["O", 0.1411, 0.7086, 0.7128], ["O", 0.5493, 0.3845, 0.7906], ["O", 0.3428, 0.2499, 0.7506], ["O", 0.774, 0.768, 0.5673], ["Ga", 0.6539, 0.6103, 0.7684], ["Ga", 0.1296, 0.5366, 0.7299], ["Y", 0.8866, 0.326, 0.903], ["Y", 0.7451, 0.0412, 0.6953], ["Y", 0.3971, 0.9128, 0.9068], ["Ga", 0.0687, 0.131, 0.8261], ["O", 0.0154, 0.9764, 0.8064], ["O", 0.1279, 0.1076, 0.985], ["O", 0.5, 0.1095, 0.7843], ["O", 0.6645, 0.7285, 0.8813], ["Y", 0.0318, 0.8715, 0.6888], ["O", 0.0693, 0.2566, 0.63], ["Y", 0.0032, 0.9779, 0.9174], ["Y", 0.6344, 0.4704, 0.6091], ["O", 0.2936, 0.9947, 0.5543]]}, "structure_after_r2scan": {"lattice_angstrom": [[10.88, 0.0, 0.0], [0.0, 10.88, 0.0], [0.0, 0.0, 31.846]], "sites_fractional": [["Si", 0.0067, 0.0228, 0.4217], ["Si", 0.2176, 0.23, 0.4296], ["Si", 0.0028, 0.5238, 0.4269], ["Si", 0.2257, 0.7173, 0.4316], ["Si", 0.5146, 0.0197, 0.4324], ["Si", 0.7337, 0.2185, 0.4309], ["Si", 0.5112, 0.5138, 0.4269], ["Si", 0.7124, 0.7311, 0.428], ["Si", 0.1162, 0.3768, 0.3859], ["Si", 0.3714, 0.1265, 0.3884], ["Si", 0.1266, 0.8707, 0.3875], ["Si", 0.3696, 0.6232, 0.3849], ["Si", 0.6254, 0.3676, 0.3875], ["Si", 0.8664, 0.1271, 0.38], ["Si", 0.6142, 0.8787, 0.3858], ["Si", 0.8675, 0.635, 0.3847], ["Si", 0.9978, 0.2519, 0.3412], ["Si", 0.2517, 0.9974, 0.3441], ["Si", 0.9999, 0.7525, 0.3426], ["Si", 0.2465, 0.4969, 0.3426], ["Si", 0.4976, 0.2484, 0.3437], ["Si", 0.7446, 0.9946, 0.3414], ["Si", 0.4955, 0.7493, 0.3426], ["Si", 0.7487, 0.4969, 0.3436], ["Si", 0.125, 0.125, 0.2989], ["Si", 0.375, 0.375, 0.2989], ["Si", 0.125, 0.625, 0.2989], ["Si", 0.375, 0.875, 0.2989], ["Si", 0.625, 0.125, 0.2989], ["Si", 0.875, 0.375, 0.2989], ["Si", 0.625, 0.625, 0.2989], ["Si", 0.875, 0.875, 0.2989], ["Si", 0.0, 0.0, 0.2562], ["Si", 0.25, 0.25, 0.2562], ["Si", 0.0, 0.5, 0.2562], ["Si", 0.25, 0.75, 0.2562], ["Si", 0.5, 0.0, 0.2562], ["Si", 0.75, 0.25, 0.2562], ["Si", 0.5, 0.5, 0.2562], ["Si", 0.75, 0.75, 0.2562], ["Si", 0.125, 0.375, 0.2135], ["Si", 0.375, 0.125, 0.2135], ["Si", 0.125, 0.875, 0.2135], ["Si", 0.375, 0.625, 0.2135], ["Si", 0.625, 0.375, 0.2135], ["Si", 0.875, 0.125, 0.2135], ["Si", 0.625, 0.875, 0.2135], ["Si", 0.875, 0.625, 0.2135], ["Si", 0.0, 0.25, 0.1708], ["Si", 0.25, 0.0, 0.1708], ["Si", 0.0, 0.75, 0.1708], ["Si", 0.25, 0.5, 0.1708], ["Si", 0.5, 0.25, 0.1708], ["Si", 0.75, 0.0, 0.1708], ["Si", 0.5, 0.75, 0.1708], ["Si", 0.75, 0.5, 0.1708], ["Si", 0.125, 0.125, 0.1281], ["Si", 0.375, 0.375, 0.1281], ["Si", 0.125, 0.625, 0.1281], ["Si", 0.375, 0.875, 0.1281], ["Si", 0.625, 0.125, 0.1281], ["Si", 0.875, 0.375, 0.1281], ["Si", 0.625, 0.625, 0.1281], ["Si", 0.875, 0.875, 0.1281], ["Si", 0.0014, 0.9955, 0.0867], ["Si", 0.2544, 0.2508, 0.0858], ["Si", 0.0009, 0.4966, 0.0842], ["Si", 0.2559, 0.7481, 0.0862], ["Si", 0.5038, 0.9953, 0.0838], ["Si", 0.7503, 0.2525, 0.0853], ["Si", 0.5042, 0.4955, 0.0841], ["Si", 0.7559, 0.7475, 0.0829], ["Si", 0.13, 0.3724, 0.0423], ["Si", 0.3801, 0.1284, 0.0428], ["Si", 0.1291, 0.872, 0.0449], ["Si", 0.3845, 0.6288, 0.043], ["Si", 0.6303, 0.3738, 0.0386], ["Si", 0.8814, 0.1274, 0.0464], ["Si", 0.6345, 0.8754, 0.0387], ["Si", 0.8818, 0.6203, 0.0381], ["Si", 0.0251, 0.2221, 0.0014], ["Si", 0.2341, 0.0183, 0.0045], ["Si", 0.0363, 0.7284, 0.999], ["Si", 0.245, 0.5157, 0.0029], ["Si", 0.5278, 0.222, 0.997], ["Si", 0.7505, 0.0258, 1.0], ["Si", 0.5325, 0.7241, 0.9971], ["Si", 0.7409, 0.5116, 0.9933], ["O", 0.7029, 0.2345, 0.8797], ["O", 0.3112, 0.2189, 0.6344], ["O", 0.7869, 0.6282, 0.7983], ["O", 0.0973, 0.4325, 0.5368], ["Ga", 0.2013, 0.3475, 0.6496], ["O", 0.2688, 0.7456, 0.4792], ["Y", 0.0022, 0.2932, 0.5021], ["O", 0.7859, 0.465, 0.9484], ["O", 0.5798, 0.9965, 0.9031], ["O", 0.8574, 0.8694, 0.8815], ["Ga", 0.4327, 0.112, 0.7265], ["O", 0.1873, 0.495, 0.6245], ["O", 0.6404, 0.5145, 0.7242], ["O", 0.9074, 0.0385, 0.6517], ["Ga", 0.5674, 0.1661, 0.9043], ["Y", 0.4597, 0.4233, 0.7251], ["Y", 0.9862, 0.4341, 0.5984], ["O", 0.4953, 0.6345, 0.8008], ["Ga", 0.4791, 0.2671, 0.6432], ["O", 0.6689, 0.456, 0.5361], ["O", 0.8315, 0.9943, 0.96], ["O", 0.6398, 0.1237, 0.9875], ["Ga", 0.1602, 0.243, 0.7422], ["O", 0.6157, 0.6512, 0.639], ["O", 0.2147, 0.1092, 0.817], ["Ga", 0.1769, 0.898, 0.5865], ["O", 0.3927, 0.7485, 0.6772], ["Ga", 0.5422, 0.822, 0.69], ["O", 0.1768, 0.4947, 0.8911], ["O", 0.2396, 0.2696, 0.4775], ["O", 0.4875, 0.7845, 0.5777], ["O", 0.2315, 0.7408, 0.5716], ["Ga", 0.8902, 0.5034, 0.7794], ["O", 0.6075, 0.2632, 0.6065], ["O", 0.9213, 0.48, 0.8623], ["O", 0.0268, 0.2349, 0.7777], ["O", 0.7959, 0.2562, 0.4748], ["Y", 0.7829, 0.6042, 0.683], ["O", 0.5412, 0.9744, 0.7212], ["O", 0.6246, 0.7613, 0.7365], ["O", 0.1229, 0.6077, 0.4417], ["Ga", 0.4448, 0.4877, 0.8244], ["Y", 0.5042, 0.8889, 0.7875], ["O", 0.0044, 0.8961, 0.5744], ["O", 0.1451, 0.6236, 0.9853], ["Y", 0.359, 0.6226, 0.6171], ["O", 0.7873, 0.0566, 0.5489], ["O", 0.8129, 0.4822, 0.6316], ["O", 0.6961, 0.92, 0.8171], ["O", 0.3479, 0.7198, 0.8879], ["Ga", 0.6325, 0.79, 0.6049], ["O", 0.4866, 0.7599, 0.9502], ["Ga", 0.2705, 0.0589, 0.6728], ["O", 0.0125, 0.7853, 0.9527], ["O", 0.0551, 0.6925, 0.8524], ["O", 0.4544, 0.4361, 0.6534], ["O", 0.967, 0.2706, 0.9591], ["Y", 0.8145, 0.601, 0.5142], ["Y", 0.1644, 0.6946, 0.9109], ["O", 0.9655, 0.7282, 0.5013], ["O", 0.1017, 0.133, 0.4356], ["O", 0.3125, 0.8361, 0.7642], ["O", 0.7642, 0.1178, 0.7717], ["Y", 0.638, 0.2321, 0.8132], ["Y", 0.8452, 0.6711, 0.8634], ["Ga", 0.2914, 0.72, 0.7241], ["Ga", 0.836, 0.9627, 0.7862], ["Ga", 0.9871, 0.1743, 0.6747], ["O", 0.4404, 0.5167, 0.5681], ["O", 0.4477, 0.2137, 0.8653], ["O", 0.5341, 0.2233, 0.6967], ["Ga", 0.693, 0.8992, 0.8763], ["O", 0.6229, 0.6117, 0.4353], ["O", 0.0633, 0.502, 0.788], ["O", 0.9327, 0.5337, 0.7234], ["O", 0.9308, 0.9862, 0.4619], ["O", 0.4822, 0.2468, 0.9483], ["Ga", 0.4966, 0.4312, 0.523], ["O", 0.3147, 0.4552, 0.9643], ["O", 0.9601, 0.6132, 0.57], ["O", 0.4873, 0.5005, 0.8822], ["O", 0.4791, 0.2632, 0.5283], ["O", 0.736, 0.7679, 0.4766], ["O", 0.8568, 0.9225, 0.7298], ["Ga", 0.3539, 0.2128, 0.8131], ["Ga", 0.8678, 0.246, 0.7567], ["Ga", 0.0833, 0.5201, 0.845], ["O", 0.3029, 0.96, 0.9656], ["O", 0.8503, 0.2296, 0.7007], ["O", 0.2926, 0.55, 0.7329], ["Y", 0.1999, 0.8928, 0.8213], ["O", 0.4632, 0.9613, 0.4749], ["Y", 0.8576, 0.8957, 0.5136], ["O", 0.6258, 0.1179, 0.4431], ["O", 0.6337, 0.6167, 0.9875], ["O", 0.8808, 0.2945, 0.5596], ["O", 0.6427, 0.9001, 0.6497], ["Y", 0.2859, 0.1896, 0.5396], ["O", 0.1722, 0.948, 0.6422], ["O", 0.1351, 0.3718, 0.704], ["O", 0.1677, 0.9019, 0.8903], ["O", 0.4486, 0.479, 0.4707], ["O", 0.9334, 0.4806, 0.4695], ["O", 0.8005, 0.3624, 0.7896], ["O", 0.3096, 0.3799, 0.83], ["Y", 0.3884, 0.845, 0.5249], ["Y", 0.948, 0.1075, 0.585], ["Y", 0.6893, 0.2295, 0.5401], ["O", 0.9069, 0.7512, 0.6521], ["Y", 0.1216, 0.6283, 0.5232], ["O", 0.0902, 0.1546, 0.5411], ["Ga", 0.5032, 0.662, 0.8991], ["O", 0.1202, 0.1111, 0.7049], ["O", 0.3876, 0.9253, 0.8393], ["O", 0.9828, 0.159, 0.8763], ["Ga", 0.9168, 0.7569, 0.5958], ["Y", 0.3408, 0.3742, 0.9027], ["O", 0.1213, 0.7129, 0.7133], ["O", 0.53, 0.3799, 0.7904], ["O", 0.324, 0.2535, 0.7504], ["O", 0.765, 0.7684, 0.5675], ["Ga", 0.636, 0.621, 0.7692], ["Ga", 0.111, 0.5388, 0.7299], ["Y", 0.8711, 0.326, 0.9038], ["Y", 0.7279, 0.046, 0.6946], ["Y", 0.3827, 0.9134, 0.9064], ["Ga", 0.0483, 0.132, 0.8253], ["O", 0.9962, 0.9766, 0.806], ["O", 0.1206, 0.1086, 0.9872], ["O", 0.4805, 0.1134, 0.7851], ["O", 0.6472, 0.731, 0.8803], ["Y", 0.0135, 0.8757, 0.689], ["O", 0.0548, 0.2577, 0.6303], ["Y", 0.9878, 0.9765, 0.9167], ["Y", 0.6265, 0.4699, 0.607], ["O", 0.2867, 0.9919, 0.5551]]}, "definitions": "The barrier for holes is the channel's valence edge less the insulator's, and that for electrons is the insulator's conduction edge less the channel's. By our own rule, the glass's valence edge passes over one filled level for every 20 anions, which in oxides usually puts it 0.2 to 0.7 eV under the highest, and with nitrogen can put it further. Its conduction edge passes over up to as many empty levels that are spread over fewer than ten atoms.", "run_times": ["r²SCAN and HSE06 on the channel's crystal in our DFT code (8 atoms): 26 s on 16 vCPUs (Intel Xeon).", "melt, quench and vibrations of the glass with PET-MAD, 6 runs (110 atoms): 2,255 to 2,352 s each on 4 vCPUs (AMD EPYC).", "r²SCAN relaxation of the glass in our DFT code, 6 runs (110 atoms): 158 to 882 s each on 16 vCPUs (AMD EPYC, Intel Xeon).", "levels of the glass in our DFT code, once with HSE06 and twice with dielectric-dependent PBE0, 6 runs (110 atoms): 280 to 1,529 s each on 16 vCPUs (AMD EPYC, Intel Xeon).", "melt and quench of the insulator on the channel with PET-MAD, 10 runs (224 atoms): 629 to 1,837 s each on 16 vCPUs (AMD EPYC, Intel Xeon).", "r²SCAN relaxation of the stack in our DFT code, 10 runs (224 atoms): 100 to 300 s each on 16 vCPUs (AMD EPYC, Intel Xeon)."]}